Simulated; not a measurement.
{"formula": "YVRh2Sb2", "space_group": "Pmn2_1", "property": "effective masses", "method": {"name": "r²SCAN without spin–orbit coupling or phonons, as the bare bands' conductivity masses, averaged over each edge's carriers at 300 K", "program": "The DFT code and BoltzTraP2 26.3.1", "known_error": "We have no test on the edges of a gap that may lie between d levels, whose masses depend strongly on the functional."}, "notes": ["A carrier's mass is the harmonic mean over directions.", "The distance to the next band is the least at one k-point, among the states within 0.1 eV of the edge.", "Spin–orbit coupling on its heavy atoms can change the masses markedly.", "Values are capped at 50 mₑ. A heavier mass is only rough, and the interpolation's noise can make it far too light.", "Coordinates of k are in the reciprocal axes of the conventional cell."], "caution": "Some of these results are doubtful; see the notes after them.", "values": {"electron_mass_mₑ": 1.6, "electron_masses_by_direction_mₑ": {"along a": 1.1, "along c": 1.2, "along b": 13}, "electron_density_of_states_mass_mₑ": 3.1, "effective_density_of_conduction_states_at_300_K_per_cm3": 1.4e+20, "conduction_bottom_at": "near k = (0.46, 0, 0)", "distance_to_the_next_conduction_band_eV": 0.0, "hole_mass_mₑ": 1.1, "hole_masses_by_direction_mₑ": {"along a": 0.62, "along c": 1.0, "along b": "over 50"}, "hole_density_of_states_mass_mₑ": 2.0, "effective_density_of_valence_states_at_300_K_per_cm3": 6.8e+19, "valence_top_at": "Γ", "distance_to_the_next_valence_band_eV": 0.06}, "structure": {"cell": {"a": 4.444, "b": 8.84, "c": 6.272}, "sites": [["Y", "2a", 0, 0.1236, 0], ["V", "2a", 0, 0.6173, 0.0228], ["Rh", "2a", 0, 0.3943, 0.2793], ["Rh", "2a", 0, 0.8377, 0.2289], ["Sb", "2a", 0, 0.1336, 0.4953], ["Sb", "2a", 0, 0.6213, 0.5372]], "relaxed_in": "r²SCAN", "starting_structure": "a calculated one from the Open Quantum Materials Database"}, "ground_state": {"method": "r²SCAN", "program": "dft", "energy_above_hull_meV_per_atom": 0, "magnetic_order": "none"}, "notes_on_the_results": {"notes": ["Holes, whose edge lies at Γ: 0.62 mₑ along a, 1.00 along c and 52 along b, with a harmonic mean of 1.14. Their density-of-states mass, with all bands and valleys, is 1.95 mₑ. At the edge's own wavevector, the next band lies 0.14 eV lower. Among the states within 0.1 eV of the edge, that vertical distance falls to about 0.06 eV.", "HSE06 puts the valence top at zone-boundary point k = (0, 0.5, 0), so the holes' masses may differ from these.", "The gap of these bands, 0.49 eV, is well under HSE06's with spin–orbit coupling, 0.96, but HSE06 can overstate the gaps of such compounds, so either may be the nearer.", "The remaining notes are on the crystal's structure and ground state.", "In r²SCAN, a gap as narrow as this crystal's is often half the real one, or less."]}, "run_times": {"this_property": ["r²SCAN single point with band energies, 2 runs (12 atoms, 96 k-points): 16 s (bands at 1 k-point) and 32 s (bands at 48 k-points) on 4 vCPUs (AMD EPYC).", "r²SCAN single point with band energies, 5 runs (12 atoms, 96 k-points): from 21 s (bands at 243 k-points) to 34 s (bands at 320 k-points) on 16 vCPUs (AMD EPYC), summing to 2.5 min.", "BoltzTraP2, band interpolation and Boltzmann transport (12 atoms, 8 bands, 699 irreducible k-points): 25 s on 4 vCPUs (AMD EPYC).", "Together these used 45 vCPU-minutes."]}}